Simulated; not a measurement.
{"formula": "NbRuSb", "space_group": "F-43m", "property": "self-trapping of a carrier as a small polaron", "of": {"carrier": "electron"}, "method": {"name": "r²SCAN supercell at one k-point, searched from several distortions in PBEsol, with the carrier's self-interaction avoided by taking its energy from an orbital of the distorted, neutral cell and its forces from a run with a twentieth of it", "program": "VASP 6.6.1, with our DFT code for the permittivities", "known_error": "In 34 cases in oxides and halides, of which only three were free holes, it agreed with measurement on whether a carrier traps itself."}, "notes": ["A starting distortion around a single atom was calculated for Nb, and for no other element.", "The values leave out spin–orbit coupling."], "caution": "The crystal's structure or ground state is in some doubt; see the notes after the results.", "structure": {"cell": {"a": 6.162}, "sites": [["Nb", "4a", 0, 0, 0], ["Ru", "4c", 0.25, 0.25, 0.25], ["Sb", "4b", 0.5, 0.5, 0.5]], "relaxed_in": "r²SCAN", "starting_structure": "a calculated one from the Materials Project"}, "values": {"trapping_energy_eV": 0.0}, "ground_state": {"method": "r²SCAN", "program": "our DFT code", "energy_above_hull_meV_per_atom": 0, "magnetic_order": "none"}, "notes_on_the_results": {"notes": ["The supercell has 48 atoms, and its images lie 10.7 Å apart. In that cell, at one mean-value k-point, away from Γ, VASP relaxed one starting distortion with PBEsol, in which it never bound the electron, and then that one with r²SCAN. In r²SCAN, at that k-point, the undistorted cell's lowest empty orbital is 84% on Nb and 15% on Ru, counting only what lies within spheres about the atoms, which would miss much of it if it is s-like.", "No self-trapped electron was found. From the likeliest starting structure it spread too far to count as localised in both functionals, even when the forces that it exerts on the atoms were artificially increased. So the trapping energy is given as 0. A large polaron, wider than the cell, isn't ruled out.", "The remaining notes are on the crystal's structure and ground state.", "Without spin–orbit coupling, a narrow gap in r²SCAN of a compound of Sb, Te, Hg or Tl can be too wide as well as too narrow."]}, "run_times": {"this_property": ["Our DFT code, r²SCAN single point (3 atoms, 6×6×6 k-mesh): 6 s on 4 vCPUs (AMD EPYC).", "Our DFT code, r²SCAN DFPT Γ-point phonons, permittivity and Born charges with their ground state (3 atoms, 6×6×6 k-mesh, further k-points of its own for the field's response): 14 s on 4 vCPUs (AMD EPYC)."]}}